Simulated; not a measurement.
{"material": "amorphous Ge₄₅Sb₁₁Se₂₉Te₁₅", "nominal_atomic_percent": {"Ge": 45.0, "Sb": 11.0, "Se": 29.0, "Te": 15.0}, "how_its_cells_were_made": "A learned potential (a NEP) cooled 6 melts of about 100 atoms (starting temperature 1200 K) at 0.7 K/ps, under 0.3 GPa, and another, PET-MAD, annealed them. VASP, in r²SCAN+rVV10 without spin, then relaxed each glass's atoms and volume at 0 K. The melts were cooled under a load, which was chosen to bring six trial glasses near their measured densities. So fast a quench leaves more disorder than a real glass has, and the composition may really crystallise or unmix.", "cell": "Number 6 of 6. One cell's values scatter about the glass's.", "atoms_in_the_cell": {"Ge": 46, "Sb": 12, "Se": 30, "Te": 15}, "structure": {"method": "A learned potential's quench, last relaxed in r²SCAN+rVV10 by our DFT code.", "cubic_cell_side_angstrom": 14.322, "positions_angstrom": {"Ge": [[9.97, 0.17, 12.27], [4.55, 8.27, 11.92], [4.59, 11.03, 3.19], [7.61, 4.24, 4.06], [12.38, 13.61, 2.15], [5.07, 1.44, 7.74], [7.0, 2.44, 10.95], [1.97, 7.58, 9.56], [8.81, 13.45, 2.06], [0.96, 2.93, 13.68], [10.42, 7.06, 8.45], [11.45, 0.14, 8.37], [10.68, 7.81, 13.01], [1.77, 4.56, 2.82], [11.16, 10.48, 8.18], [10.74, 1.5, 5.98], [11.78, 1.92, 12.58], [9.78, 11.92, 12.34], [13.31, 11.25, 9.13], [10.94, 10.11, 2.09], [8.39, 2.36, 2.56], [0.12, 9.83, 1.9], [7.32, 6.16, 12.04], [12.88, 10.6, 5.37], [5.81, 5.68, 3.07], [13.6, 5.97, 11.79], [2.72, 3.86, 10.12], [1.88, 4.62, 6.43], [10.85, 3.85, 13.97], [7.73, 7.65, 5.63], [11.23, 5.57, 12.21], [7.94, 13.27, 8.81], [1.12, 11.18, 7.93], [2.01, 2.36, 3.89], [0.54, 3.88, 11.44], [6.53, 12.88, 12.81], [7.83, 3.44, 6.43], [0.13, 4.65, 0.95], [5.45, 0.03, 2.16], [13.65, 9.8, 11.03], [6.21, 9.13, 3.39], [4.91, 12.69, 7.07], [3.07, 9.51, 0.3], [11.43, 9.98, 12.1], [3.41, 14.08, 10.29], [2.9, 9.87, 9.04]], "Sb": [[2.41, 10.39, 4.59], [14.28, 1.47, 5.41], [3.55, 2.24, 14.13], [7.49, 7.34, 1.69], [13.79, 0.72, 13.91], [0.52, 13.8, 11.53], [12.12, 1.78, 3.56], [14.23, 7.13, 14.14], [12.03, 4.29, 2.04], [13.65, 7.51, 9.63], [0.87, 11.13, 12.85], [3.46, 5.74, 8.32]], "Se": [[11.03, 9.06, 6.35], [1.15, 6.0, 4.62], [7.83, 11.72, 10.91], [5.86, 0.42, 10.0], [5.12, 8.1, 14.18], [10.54, 0.31, 0.77], [11.75, 7.47, 0.8], [10.59, 12.26, 3.49], [4.23, 11.61, 0.93], [9.41, 0.78, 9.8], [10.01, 9.23, 9.86], [2.46, 7.1, 11.86], [7.97, 6.82, 7.78], [7.73, 9.95, 5.1], [14.19, 3.47, 7.07], [3.85, 5.16, 1.7], [3.58, 3.16, 5.53], [7.76, 0.8, 13.07], [5.91, 2.3, 2.76], [2.69, 1.77, 8.91], [12.4, 13.06, 10.4], [6.04, 7.57, 10.29], [12.69, 8.95, 3.51], [8.4, 8.24, 12.87], [0.35, 9.29, 6.67], [0.65, 11.81, 3.29], [6.23, 3.64, 8.23], [10.17, 12.5, 7.37], [5.34, 7.29, 4.93], [3.2, 14.31, 12.76]], "Te": [[9.4, 5.15, 10.41], [8.34, 4.04, 0.31], [12.89, 2.61, 10.25], [3.72, 10.77, 11.36], [12.54, 11.36, 0.05], [9.25, 6.47, 3.86], [8.28, 11.46, 0.17], [5.97, 12.88, 4.45], [4.66, 3.88, 11.9], [10.34, 4.02, 6.8], [2.52, 8.29, 2.64], [2.25, 13.09, 6.54], [2.68, 0.4, 2.33], [4.9, 9.96, 7.39], [8.1, 0.91, 5.87]]}}, "density": {"method": "The volume that VASP's r²SCAN+rVV10 gave after the learned potential's quench.", "known_error": "It was about 4% under the measured density in 32 chalcogenide glasses and films.", "g_per_cm3": 5.14}, "thermal_conductivity": {"method": "Calculated by the harmonic theory of Allen and Feldman, in r²SCAN+rVV10 without spin, by our plane-wave PAW DFT code. That relaxed the cell's atoms again at its volume, to 0.003 eV/Å, and found its force constants by perturbation theory, at 300 eV and Γ. They were interpolated to 4×4×4 wavevectors, with the long-ranged forces of the Born charges. A mode's diffusivity sums its couplings to the others by the heat flux, and we gave that sum's delta function a Gaussian's standard deviation of 0.37 meV, which is four spacings of the lower half of the modes. The modes have Bose–Einstein statistics, and the structure is frozen at every temperature. Anharmonicity, the long free paths of sound waves, any electrons' heat and a film's interfaces are left out.", "known_error": "It usually reads low, and it failed its check on changes. For about 35 chalcogenide glasses and films at room temperature, it gave a median of about 0.75 of the measured value, and 0.6 to 1.15 for eight in ten. Most bulk selenides read about 0.7, as did Ge₂Sb₂Te₅, the best-measured film, while one laboratory's films and two Te-rich glasses mostly read high. It followed the changes among bulk Ge–Ga–Se glasses, but among like tellurides it did worse than assuming none. Other temperatures are unchecked, and many such glasses soften or crystallise below 600 K.", "at_300_k_w_per_m_k": 0.172, "along_x_y_and_z_at_300_k_w_per_m_k": [0.165, 0.17, 0.181], "by_temperature_w_per_m_k": {"100 K": 0.155, "150 K": 0.165, "200 K": 0.169, "250 K": 0.171, "300 K": 0.172, "400 K": 0.173, "500 K": 0.173, "600 K": 0.174}}, "dielectric_response": {"method": "Perturbation theory in r²SCAN+rVV10 by our DFT code, on one shifted k-point, with the ions' part from the harmonic modes at Γ. One soft mode can dominate that part in a cell.", "known_error": "These weren't checked against measurements, and defect levels in a quenched cell's gap can inflate them. In 99 chalcogenide cells the electronic constant was a median 6% above that of a method in VASP, and the static one 9%. In this cell, the program warned that the k-points may be too few for this response.", "electronic_dielectric_constant": 15.2, "static_dielectric_constant": 27.1, "mean_born_charges_e": {"Ge": 1.82, "Sb": 1.13, "Se": -2.27, "Te": -1.95}}, "run_times": ["r²SCAN+rVV10 relaxation, perturbation theory with a field and Allen–Feldman sums in our DFT code (103 atoms): 1,269 s on 16 vCPUs (AMD EPYC)."]}